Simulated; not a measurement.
{"formula": "RuP2", "space_group": "Pnnm", "property": "phonon spectrum", "method": {"name": "harmonic phonons by finite displacements in r²SCAN", "program": "The DFT code for the forces and phonopy 4.13 for the interpolation, with our own scripts for the force constants and sums", "known_error": "In our tests of r²SCAN on insulators without moments, the highest optical frequency at Γ, without any longitudinal shift, was typically 1.3% from the measured one (91 crystals) and the entropy at 298 K 1.2% (62), with nine in ten within about 6 and 4%, but one soft polar mode was 30% too low."}, "notes": ["The force constants are from frozen waves at 10 distinct wavevectors, on a superlattice that is at least 11 Å across.", "The LO–TO splitting is from Born charges and ε∞ found by perturbation theory with r²SCAN.", "The sums over the modes are given whether or not the crystal survives to each temperature, and leave out anharmonicity and thermal expansion.", "An instability between the calculated wavevectors could be missed, as could a weak one to a uniform strain.", "The Debye temperature is that of a Debye spectrum with the same mean frequency, and can lie far from the usual one, which rests on the sound waves.", "The dispersion's lines are in the reciprocal axes of the conventional cell, and run from Γ up to the wave that doubles the primitive cell. A point with * is interpolated, which is least sure for the lowest branches, and can make a real mode imaginary. At ζ = 0 the longitudinal modes have their shift for that direction.", "Wavevectors q are in the reciprocal axes of the conventional cell."], "structure": {"cell": {"a": 5.116, "b": 5.902, "c": 2.896}, "sites": [["Ru", "2a", 0, 0, 0], ["P", "4g", 0.1628, 0.3736, 0]], "relaxed_in": "r²SCAN", "starting_structure": "a measured one from the Crystallography Open Database"}, "values": {"has_imaginary_modes": false, "highest_frequency_cm-1": 507, "optical_frequencies_at_gamma_cm-1": [198, 211, 224, 225, 266, 271, 277, 287, 298, 360, 368, 423, 445, 488, 507], "frequencies_at_zone_boundary_cm-1": {"q = (0, 1/2, 0)": [117, 117, 139, 139, 197, 197, 239, 239, 288, 288, 289, 289, 395, 395, 447, 447, 486, 486], "q = (1/2, 0, 1/2)": [123, 123, 197, 197, 275, 275, 290, 290, 339, 339, 363, 363, 374, 374, 445, 445, 450, 450], "q = (1/2, 0, 0)": [154, 154, 157, 157, 210, 210, 246, 246, 274, 274, 278, 278, 394, 394, 460, 460, 475, 475], "q = (1/2, 1/2, 1/2)": [155, 155, 228, 228, 240, 240, 278, 278, 325, 325, 377, 377, 396, 396, 418, 418, 468, 468], "q = (1/2, 1/2, 0)": [157, 157, 157, 157, 240, 240, 249, 249, 259, 259, 271, 271, 393, 393, 449, 449, 476, 476], "q = (0, 0, 1/2)": [165, 165, 230, 230, 280, 280, 283, 283, 333, 333, 356, 356, 379, 379, 433, 433, 446, 446], "q = (0, 1/2, 1/2)": [207, 207, 229, 229, 250, 250, 294, 294, 343, 343, 349, 349, 392, 392, 414, 414, 455, 455]}, "dispersion_cm-1": {"(ζ, 0, 0)": {"ζ = 0": [0, 0, 0, 198, 211, 224, 225, 266, 271, 277, 287, 307, 368, 423, 426, 445, 488, 506], "ζ = 1/8*": [42, 43, 66, 196, 215, 221, 226, 264, 272, 276, 285, 303, 370, 420, 429, 448, 486, 504], "ζ = 1/4*": [84, 85, 126, 191, 209, 221, 231, 259, 273, 274, 281, 293, 375, 414, 437, 455, 481, 496], "ζ = 3/8*": [122, 123, 171, 177, 192, 223, 238, 253, 273, 275, 277, 284, 383, 405, 447, 464, 472, 485], "ζ = 1/2": [154, 154, 157, 157, 210, 210, 246, 246, 274, 274, 278, 278, 394, 394, 460, 460, 475, 475]}, "(0, ζ, 0)": {"ζ = 0": [0, 0, 0, 198, 212, 224, 225, 266, 271, 277, 298, 302, 360, 406, 423, 445, 488, 506], "ζ = 1/8*": [28, 39, 62, 191, 207, 224, 224, 265, 270, 282, 296, 299, 363, 407, 424, 450, 486, 504], "ζ = 1/4*": [57, 77, 116, 172, 195, 220, 226, 256, 278, 287, 293, 294, 372, 407, 426, 461, 478, 500], "ζ = 3/8*": [87, 110, 146, 150, 184, 212, 231, 247, 285, 290, 290, 290, 384, 403, 433, 464, 474, 495], "ζ = 1/2": [117, 117, 139, 139, 197, 197, 239, 239, 288, 288, 289, 289, 395, 395, 447, 447, 486, 486]}, "(0, 0, ζ)": {"ζ = 0": [0, 0, 0, 198, 211, 224, 225, 266, 277, 287, 298, 360, 368, 400, 423, 445, 488, 506], "ζ = 1/8*": [58, 77, 104, 216, 218, 223, 252, 278, 287, 289, 299, 362, 369, 400, 423, 444, 481, 499], "ζ = 1/4*": [109, 135, 190, 223, 228, 251, 281, 290, 300, 311, 316, 367, 371, 396, 423, 442, 466, 480], "ζ = 3/8*": [145, 163, 227, 231, 249, 276, 281, 288, 326, 331, 332, 375, 376, 380, 425, 442, 448, 459], "ζ = 1/2": [165, 165, 230, 230, 280, 280, 283, 283, 333, 333, 356, 356, 379, 379, 433, 433, 446, 446]}}, "density_of_states": {"bin_width_cm-1": 40, "percent_of_modes": [0, 0, 2, 6, 9, 11, 15, 12, 8, 11, 8, 15, 2]}, "mean_frequency_cm-1": 309, "mean_frequency_by_element_cm-1": {"Ru": 226, "P": 350}, "debye_temperature_of_the_mean_frequency_K": 592, "widest_gap_cm-1": 0, "zero_point_energy_meV_per_atom": 57.4, "vibrational_free_energy_meV_per_atom": {"50 K": 57, "100 K": 56, "200 K": 49, "298 K": 33, "600 K": -53, "1000 K": -225}, "vibrational_entropy_J_per_K_mol_atoms": {"50 K": 0.5, "100 K": 3.2, "200 K": 11.6, "298 K": 19.1, "600 K": 34.8, "1000 K": 47.1}, "isochoric_heat_capacity_J_per_K_mol_atoms": {"50 K": 1.5, "100 K": 7.4, "200 K": 16.7, "298 K": 20.6, "600 K": 23.7, "1000 K": 24.5}, "isochoric_specific_heat_at_298_K_J_per_g_K": 0.378, "mean_on_site_force_constant_N_per_m": {"Ru": 335, "P": 240}, "rms_displacement_along_one_axis_at_298_K_Å": {"Ru": 0.047, "P": 0.057}, "rms_displacement_along_one_axis_at_0_K_Å": {"Ru": 0.029, "P": 0.042}, "rms_displacement_by_axis_at_298_K_Å": {"Ru": {"a": 0.048, "b": 0.047, "c": 0.045}, "P": {"a": 0.054, "b": 0.056, "c": 0.062}}}, "ground_state": {"method": "r²SCAN", "program": "dft", "energy_above_hull_meV_per_atom": 0, "magnetic_order": "none"}, "notes_on_the_results": {"notes": ["The optical frequencies at Γ are without the shift of the longitudinal modes, which takes none above the highest.", "The zone's boundary is listed only where a wave doubles the cell. The softest mode there has 63% of its kinetic energy on Ru and 37% on P, and moves the atoms mostly along c.", "The spectrum has no gap wider than 6 cm⁻¹.", "The remaining notes are on the crystal's structure and ground state.", "At its size, the gap in r²SCAN is typically 20 to 40% too narrow, by our tests, and can be under half the real one."]}, "run_times": {"this_property": ["r²SCAN single point, 9 runs (6 atoms, 576 k-points): 11 to 30 s each on 4 vCPUs (AMD EPYC), summing to 3.6 min.", "r²SCAN single point, 22 runs (12 atoms, 288 k-points): 12 to 19 s each on 16 vCPUs (AMD EPYC), summing to 5.9 min.", "r²SCAN single point, 10 runs (24 atoms, 144 k-points): 21 to 29 s each on 16 vCPUs (AMD EPYC), summing to 4.2 min.", "r²SCAN DFPT permittivity and Born charges with their ground state (6 atoms, 270 k-points, further k-points of its own for the field's response): 14 s on 16 vCPUs (AMD EPYC).", "phonopy, phonon spectrum and thermal properties from given force constants (6 atoms): 3 s on 4 vCPUs (AMD EPYC).", "phonopy, phonon density of states from given force constants (6 atoms): 2 s on 4 vCPUs (AMD EPYC).", "phonopy, phonon dispersion from given force constants (6 atoms): 2 s on 4 vCPUs (AMD EPYC).", "Together these used 3.0 vCPU-hours."]}}